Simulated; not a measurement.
{"subject": "Segregation of C in place of Si to the Σ11 (113)[1-10] symmetric tilt boundary of NiSi2 (fluorite)", "series": ["Guests in place of Si at the Σ11 (113)[1-10] symmetric tilt boundary of NiSi2 (fluorite), in which the guest changes", "C in place of Si at the grain boundaries of NiSi2 (fluorite), in which the boundary changes"], "method": "Plane-wave PAW r²SCAN, at a cutoff of 480 eV, with no spin–orbit coupling, zero-point energy or entropy. The periodic cell has 126 sites and one guest for every 0.72 nm² of the boundary, 8.5 Å from its images. Its size is fixed, and its second boundary, whose atoms are held, is 11.7 Å away. The learned potential PET-MAD proposed forms at the boundary from 41 starts. r²SCAN relaxed 6 of those forms, mostly the likeliest to be lowest. The perfect crystal, in a cell of 96 sites, was searched likewise. Throughout, the perfect crystal included, the guest replaces one Si atom. It may prefer another sort of site, which isn't compared here. A guest beside a vacancy wasn't tried, and a large one may lie lower there. Relaxations ran to 0.015 eV/Å, looser than the program's default, on 5 k-points with a Gaussian smearing of 0.25 eV. Each energy is a single point on 35 k-points, at a smearing of 0.15 eV, with a search for lower electronic states, extrapolated to no smearing. In those the program solves a few k-points and interpolates to the rest, which isn't its default, and the search's trials take a coarser mesh. The other cells' meshes are about as dense. The other methods are such single points on r²SCAN's lowest structures, scaled to their own volume of NiSi2: PBEsol (390 eV, lengths × 1.0007) and RPBE (390 eV, lengths × 1.0174). Neighbours are an element's atoms up to 1.25 times as far as its nearest. A segregation energy is a form's energy less that of the guest's lowest form in the perfect crystal, so a negative one means that the boundary binds it. Whether the guest would dissolve or precipitate isn't tested.", "known_errors": "In our tests on 6 cases in conducting compounds, twice the area moved the lowest segregation energy by 0.03 eV on average (3% of the mean size, and at most 0.05 eV), and the change in the work of separation by 0.02 eV on average (2% of the mean size, and at most 0.03 eV). Harder searches on other potentials found a form over 0.05 eV lower, in the bulk or at the boundary, in 1 of 20 random cases, and on the faces in 1 of 20. The wider cells were of NiAl, RuAl and TiN, the searches were in those, ZrN and TaN, and neither had a silicide or an antisite. ", "lab_check": "Too few measurements could be compared to pass or fail our segregation energies in conducting compounds. Against the only one, a loosely measured free energy in NiAl, r²SCAN bound the guest too strongly, by 438% of the measured size.", "clean_boundary": {"method": "r²SCAN", "crystal": "fluorite", "sigma": 11, "disorientation_deg": 50.48, "energy_J_m2": 0.734, "excess_volume_A": 0.31, "work_of_separation_J_m2": 2.15, "roomiest_hole_radius_A": 2.31, "roomiest_hole_radius_in_the_bulk_A": 2.33, "repeat_in_coincidence_cells": 1, "found_by": "A search of 2,707 trials on interatomic potentials, ranked by the learned PET-MAD, varied the grains' slide, the boundary's number of atoms and its repeat, at the crystal's composition. r²SCAN relaxed the lowest candidates, and this is the lowest of those that ended soundly, or the simplest that ties with it."}, "in_the_perfect_crystal": [{"form": "off its site, with one Si site left empty 2.1 Å away", "r²SCAN": {"site_without_the_guest": {"neighbours": "4 Ni at a mean 2.33 Å and 6 Si at a mean 2.69 Å", "Voronoi_volume_A3": 14.0}, "guest_off_that_site_A": 2.12, "guest_to_neighbours_A": {"Si": [1.85, 1.86, 1.94, 2.09], "Ni": [1.93]}, "guest_Voronoi_volume_A3": 9.2, "largest_move_of_the_host_A": 1.33, "guest_Bader_charge_e": -2.56}}], "at_the_boundary": [{"form": "off its site, on the plane, with one Si site (the roomiest) left empty 2.8 Å away", "such_places_per_nm2": 4.16, "r²SCAN": {"site_without_the_guest": {"neighbours": "3 Ni at a mean 2.36 Å and 4 Si at a mean 2.48 Å", "Voronoi_volume_A3": 15.3}, "guest_off_that_site_A": 2.84, "guest_to_neighbours_A": {"Si": [1.82, 1.91], "Ni": [2.05, 2.05]}, "guest_Voronoi_volume_A3": 10.5, "largest_move_of_the_host_A": 1.22, "guest_Bader_charge_e": -1.94, "segregation_energy_eV": -1.91}}, {"form": "off its site, 0.6 Å from the plane, with one Si site left empty 2.5 Å away", "such_places_per_nm2": 8.31, "r²SCAN": {"site_without_the_guest": {"neighbours": "4 Ni at a mean 2.32 Å and 5 Si at a mean 2.70 Å", "Voronoi_volume_A3": 14.5}, "guest_off_that_site_A": 2.52, "guest_to_neighbours_A": {"Si": [1.83, 1.85, 1.94], "Ni": [2.0]}, "guest_Voronoi_volume_A3": 11.2, "largest_move_of_the_host_A": 0.98, "guest_Bader_charge_e": -2.37, "segregation_energy_eV": -1.56}}, {"form": "off its site, 0.5 Å from the plane, with one Si site left empty 2.1 Å away", "such_places_per_nm2": 4.16, "r²SCAN": {"site_without_the_guest": {"neighbours": "3 Ni at a mean 2.38 Å and 4 Si at a mean 2.54 Å", "Voronoi_volume_A3": 14.8}, "guest_off_that_site_A": 2.08, "guest_to_neighbours_A": {"Si": [1.85, 1.92, 1.99], "Ni": [2.19, 2.24]}, "guest_Voronoi_volume_A3": 10.7, "largest_move_of_the_host_A": 0.93, "guest_Bader_charge_e": -2.23, "segregation_energy_eV": -1.28}}, {"form": "off its site, 1.0 Å from the plane, with one Si site (the tightest) left empty 2.8 Å away", "such_places_per_nm2": 8.31, "r²SCAN": {"site_without_the_guest": {"neighbours": "4 Ni at a mean 2.35 Å and 6 Si at a mean 2.70 Å", "Voronoi_volume_A3": 14.1}, "guest_off_that_site_A": 2.76, "guest_to_neighbours_A": {"Si": [1.86, 1.92, 1.92], "Ni": [2.02, 2.14]}, "guest_Voronoi_volume_A3": 10.0, "largest_move_of_the_host_A": 0.54, "guest_Bader_charge_e": -2.3, "segregation_energy_eV": -0.4}}, {"form": "off its site, 0.7 Å from the plane, with one Si site left empty 2.3 Å away", "such_places_per_nm2": 8.31, "r²SCAN": {"site_without_the_guest": {"neighbours": "4 Ni at a mean 2.37 Å and 6 Si at a mean 2.77 Å", "Voronoi_volume_A3": 14.8}, "guest_off_that_site_A": 2.26, "guest_to_neighbours_A": {"Si": [1.85, 1.85, 1.87], "Ni": [1.94]}, "guest_Voronoi_volume_A3": 10.9, "largest_move_of_the_host_A": 1.53, "guest_Bader_charge_e": -2.39, "segregation_energy_eV": -0.33}}], "lowest_form": {"segregation_energy_eV": {"r²SCAN": -1.91, "PBEsol": -1.98, "RPBE": -1.82}, "agreement": "The methods agree on the sign. In r²SCAN, PBEsol and RPBE the boundary binds the guest. They span 0.16 eV, or 8% of the largest."}, "cohesion": {"method": "The cell is parted at the weakest cut that was found for the clean boundary (others may be as weak) by 13 Å of vacuum, with a dipole correction, and relaxed. The change in the work of separation is the guest's energy on the faces less that in its lowest form at the boundary (Rice and Wang's measure), so a positive one strengthens it and a negative one embrittles it. This is ideal brittle parting, with no plasticity, and it matters only as far as the guest gathers there. r²SCAN relaxed 4 of the potential's forms on the faces.", "lab_check": "Too few measurements could be compared to pass or fail our changes to cohesion in conducting compounds. r²SCAN had the right sign for 0 of 2 guests that mechanical tests find to strengthen NiAl's boundaries, or for 2 of 2 with the guest left where the cut finds it. No other compound was checked.", "with_the_guest_in_its_lowest_form_on_or_just_under_either_face": {"form": "in the outermost plane of a face that ends in Ni and Si, with one Si site left empty 2.5 Å away", "r²SCAN": {"site_without_the_guest": {"neighbours": "2 Ni at a mean 2.34 Å and 3 Si at a mean 2.60 Å"}, "guest_off_that_site_A": 2.49, "guest_to_neighbours_A": {"Si": [1.83, 1.98], "Ni": [1.88, 1.99]}, "largest_move_of_the_host_A": 0.95, "guest_Bader_charge_e": -1.73, "change_in_work_function_eV": -0.05, "segregation_energy_eV": -1.13}, "change_in_work_of_separation_eV_per_guest": {"r²SCAN": 0.77, "PBEsol": 0.68, "RPBE": 0.61}, "at_this_coverage": {"r²SCAN": {"J_m2": 0.17, "percent_of_the_clean_work": 8.0}}, "agreement": "The methods agree on the sign. In r²SCAN, PBEsol and RPBE it raises the work of separation of the boundary. They span 0.16 eV, or 21% of the largest."}, "with_the_guest_left_where_that_cut_finds_it": {"form": "in the outermost plane of a face that ends in Ni and Si, with one Si site left empty 2.9 Å away", "r²SCAN": {"site_without_the_guest": {"neighbours": "2 Ni at a mean 2.37 Å and 3 Si at a mean 2.57 Å"}, "guest_off_that_site_A": 2.93, "guest_to_neighbours_A": {"Si": [1.73, 1.74], "Ni": [2.12]}, "largest_move_of_the_host_A": 0.54, "guest_Bader_charge_e": -2.01, "change_in_work_function_eV": -0.24, "segregation_energy_eV": -0.96}, "change_in_work_of_separation_eV_per_guest": {"r²SCAN": 0.94, "PBEsol": 0.9, "RPBE": 0.62}, "at_this_coverage": {"r²SCAN": {"J_m2": 0.21, "percent_of_the_clean_work": 9.7}}, "agreement": "The methods agree on the sign. In r²SCAN, PBEsol and RPBE it raises the work of this parting, which isn't the easiest. They span 0.32 eV, or 34% of the largest."}}, "structure": {"about": "The lowest form at the boundary, relaxed in r²SCAN, in Å, from the guest outwards. The boundary is normal to z.", "cell": [[5.713, -6.316, 0.0], [5.713, 6.316, 0.0], [0.0, 0.0, 23.364]], "atoms": "C 0.00 0.00 0.00; Si -1.82 -0.09 0.00; Si 1.26 1.44 0.00; Ni 0.66 0.34 -1.91; Ni 0.65 0.33 1.92; Si 0.76 -1.88 -1.23; Si 0.76 -1.90 1.25; Ni -1.15 -2.67 0.01; Si 3.15 -0.06 0.00; Si -1.23 0.90 -3.03; Si -1.22 0.90 3.04; Si 0.72 2.70 -2.10; Si 0.72 2.69 2.11; Ni 2.68 -2.31 0.01; Ni -3.06 0.30 -1.86; Ni -3.06 0.29 1.87; Si -3.01 -1.99 -1.32; Si -3.01 -1.99 1.33; Ni 0.83 3.82 0.01; Si 0.70 -0.82 -3.83; Si 0.70 -0.83 3.84; Si 2.58 0.88 -3.04; Si 2.58 0.88 3.05; Si -1.17 -3.66 -2.09; Si -1.17 -3.66 2.10; Si -4.43 -0.08 0.01; Si -3.06 2.65 -1.93; Si -3.06 2.65 1.94; Ni 0.73 -3.09 -3.30; Ni 0.73 -3.10 3.32; Si -1.12 4.39 -1.31; Si -1.12 4.39 1.32; Ni -1.18 3.22 -3.34; Ni -1.18 3.22 3.35; Ni 4.46 0.33 -1.95; Ni 4.46 0.33 1.96; Si -3.10 -0.81 -3.84; Si -3.10 -0.81 3.85; Si -0.61 -4.98 0.00; Ni -1.20 -0.28 -5.12; Ni -1.20 -0.28 5.13; Si -1.17 -2.54 -4.54; Ni 2.62 3.23 -3.35; Ni 2.62 3.23 3.36; Si -1.17 -2.54 4.55; Ni 2.60 -0.29 -5.12; Ni 2.60 -0.29 5.12; Si 2.62 -2.55 -4.50; Si 2.62 -2.55 4.51; Si -1.18 2.03 -5.34; Si -1.18 2.03 5.35; Si 0.72 3.79 -4.56; Si 0.72 3.79 4.57; Si 4.52 -0.82 -3.85; Si 4.52 -0.83 3.86; Si 0.74 -5.44 -2.98; Si 0.74 -5.44 2.99; Si 2.63 2.02 -5.34; Si 2.63 2.02 5.35; Si 0.70 0.29 -6.32; Si 0.70 0.29 6.32; Si 0.73 -4.28 -5.32; Si 0.73 -4.28 5.33; Si -3.10 0.30 -6.31; Si -3.10 0.30 6.31; Ni 0.72 2.60 -6.53; Ni 0.73 2.60 6.54; Ni -5.00 -0.27 -5.11; Ni -5.00 -0.27 5.12; Si -1.20 -1.46 -7.10; Si -1.20 -1.46 7.10; Ni -1.18 -3.71 -6.52; Ni -1.18 -3.72 6.53; Ni -3.09 2.61 -6.51; Ni -3.09 2.61 6.52; Si 2.61 -1.46 -7.09; Si 2.61 -1.46 7.10; Si 4.51 0.29 -6.30; Si 4.51 0.29 6.31; Ni 0.70 -0.91 -8.32; Ni 0.70 -0.91 8.33; Si 0.72 -3.18 -7.80; Si 0.72 -3.18 7.81; Si -1.19 3.14 -7.80; Si -1.19 3.14 7.81; Si 0.71 4.86 -7.09; Si 0.71 4.86 7.10; Si 0.75 1.44 -8.61; Si 0.75 1.44 8.62; Si 2.63 3.14 -7.81; Si 2.63 3.14 7.81; Ni -3.11 -0.90 -8.32; Ni -3.11 -0.90 8.33; Si -3.06 1.45 -8.61; Si -3.06 1.45 8.61; Ni 4.51 -0.91 -8.31; Ni 4.51 -0.91 8.32; Si -1.23 -0.36 -9.58; Si -1.23 -0.36 9.59; Si 2.58 -0.36 -9.58; Si 2.58 -0.36 9.59; Si -1.16 -4.87 -8.61; Si -1.16 -4.87 8.62; Ni -1.13 1.97 -9.74; Ni -1.13 1.97 9.74; Ni 2.68 1.97 -9.74; Ni 2.68 1.97 9.74; Si 0.58 -2.08 -10.35; Si 0.58 -2.08 10.36; Ni 0.78 -4.34 -9.74; Ni 0.78 -4.34 9.74; Si -5.04 -0.36 -9.58; Si -5.04 -0.36 9.59; Si -3.23 -2.08 -10.35; Si -3.23 -2.08 10.36; Si -1.32 4.24 -10.35; Si -1.32 4.24 10.36; Ni -1.34 -1.49 -11.68; Si -1.80 0.96 -11.68; Si 2.01 0.96 -11.68; Si 0.14 2.46 -11.68; Ni 2.46 -1.49 -11.68; Si -1.76 -3.85 -11.68; Si 2.05 -3.85 -11.68; Ni 0.56 4.83 -11.68; Si 0.11 -5.35 -11.68"}, "run_times": ["relaxations with the learned potential PET-MAD, which propose the guest's sites, 3 runs (96 to 126 atoms): 131 to 404 s each on 16 vCPUs (AMD EPYC, Intel Xeon).", "r²SCAN relaxation, 28 runs (96 to 126 atoms): 52 to 736 s each on 8 vCPUs (AMD EPYC, Intel Xeon).", "r²SCAN single point, with a search for lower electronic states, in the DFT code, 2 runs (96 atoms): 416 to 453 s each on 8 vCPUs (AMD EPYC, Intel Xeon).", "PBEsol stresses of the perfect crystal, for its lattice, in the DFT code (3 atoms): 6 s on 16 vCPUs (AMD EPYC).", "PBEsol single point, with a search for lower electronic states, in the DFT code, 2 runs (96 atoms): 225 to 324 s each on 8 vCPUs (AMD EPYC, Intel Xeon).", "RPBE stresses of the perfect crystal, for its lattice, in the DFT code (3 atoms): 6 s on 16 vCPUs (AMD EPYC).", "RPBE single point, with a search for lower electronic states, in the DFT code, 2 runs (96 atoms): 258 to 371 s each on 8 vCPUs (AMD EPYC, Intel Xeon).", "r²SCAN single point, with a search for lower electronic states, in the DFT code, 2 runs (126 atoms): 53 to 57 s each on one H200.", "r²SCAN single point, with a search for lower electronic states, in the DFT code, 7 runs (126 atoms): 277 to 2,859 s each on 16 vCPUs (AMD EPYC, Intel Xeon).", "PBEsol single point, with a search for lower electronic states, in the DFT code, 2 runs (126 atoms): 268 to 322 s each on 16 vCPUs (Intel Xeon).", "PBEsol single point, with a search for lower electronic states, in the DFT code, 3 runs (126 atoms): 15 to 21 s each on one H200.", "RPBE single point, with a search for lower electronic states, in the DFT code, 2 runs (126 atoms): 136 to 476 s each on 16 vCPUs (AMD EPYC, Intel Xeon).", "RPBE single point, with a search for lower electronic states, in the DFT code, 3 runs (126 atoms): 16 to 22 s each on one H200.", "r²SCAN single point, with a search for lower electronic states, in the DFT code (126 atoms): 47 s on one H100."]}